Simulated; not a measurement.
{"material": "amorphous SiO₂/largely crystalline HfO₂ with an oxide layer of 50% Cs and 50% Gd", "family": "dipole layers between amorphous silica and largely crystalline hafnia", "design": {"dopant": "Gd", "codopant": "Cs", "share": 50}, "added_cations_1e14_per_cm2": {"Cs": 3.63, "Gd": 3.63}, "method": "Learned potentials made this structure. NEP89 quenched the two films, and PET-MAD relaxed them, and then, with every mass set to 25 u, melted the middle of the stack at 5000 K, held it at 3200 K for 4.5 ps, cooled it to 1400 K in 9 ps and then to 100 K, and relaxed it. r²SCAN in VASP at 420 eV (PAW, Γ point, dipole correction) then relaxed it for up to 12 steps, towards 0.12 eV/Å. Atoms tagged 0 stayed where the potentials put them, and those tagged 2 moved as one body. A threshold shift is the vacuum step of a blank, which is the same stack with a layer of HfO₂, less this stack's. The learned potential is poor for open 4f shells, so it melted Y in place of Gd, and only the DFT relaxation tells the two apart. There Gd is trivalent, with its 4f electrons held in the core, so their levels are left out of the gap. Our DFT code has no PAW file of Eu, Gd or Yb with 4f in the core, so VASP calculated these cells. The undoped ones are our DFT code's.", "check_against_measurements": "This method missed its check: for six elements, differences between mean shifts were 0.32 V off, where 0.25 was allowed and predicting no change gives 0.44. That supports a large change's direction, and not its size. The other quantities are unchecked. No measured shift was compared for Cs. Measured with Gd alone, in other stacks: about −0.35 V from a cap of unknown dose, though +0.11 V without the gate's silicon overlayer (Caraveo-Frescas et al., Applied Physics Letters, 2012).", "limits": "There is no silicon channel, gate metal or fixed charge, and the layer was put at the interface by hand. The potentials have no explicit long-range electrostatics. PET-MAD's energies favour large dipoles more than r²SCAN's do, so it probably exaggerates differences between layers. The slab's free faces can set its gap. The melt's height is fixed by an assumed volume for each oxide, which the added thickness mostly repeats.", "note": "This is one small glass. Its step scatters from glass to glass by 0.6 to 1.2 V, depending on the layer, so only the mean of many is a prediction. A state's shares are of its weight inside VASP's PAW spheres, and another division would give other shares.", "zero_of_the_shifts": "The blank only adds HfO₂ to HfO₂, which should shift nothing, yet its vacuum step lies 0.26 ± 0.05 V from that of the stack with no layer, for an unknown cause. So the zero of these shifts is unsure by about that much, and those from the blank were mostly more negative than the measured ones.", "threshold_shift_of_all_cells_V": {"mean": -1.103, "standard_error": 0.09, "cells": 126, "mean_from_the_stack_with_no_layer": -0.842}, "r2SCAN": {"vacuum_step_hafnia_less_silica_eV": -1.667, "slab_gap_eV": 2.528, "highest_filled_state_shares": {"O": 0.98, "Si": 0.02, "Hf": 0.0, "Cs": 0.01, "Gd": 0.0}, "lowest_empty_state_shares": {"O": 0.15, "Si": 0.0, "Hf": 0.84, "Cs": 0.0, "Gd": 0.01}, "threshold_shift_V": -0.023, "largest_force_left_eV_per_angstrom": 0.139, "dopants": {"Cs": {"effective_coordination_number": 4.42, "oxygen_bond_angstrom": 3.085, "share_of_its_oxygens_on_Si": 0.82, "share_of_its_oxygens_on_Hf": 0.24}, "Gd": {"effective_coordination_number": 4.85, "oxygen_bond_angstrom": 2.268, "share_of_its_oxygens_on_Si": 0.28, "share_of_its_oxygens_on_Hf": 0.83}}, "Si_O_Si_bridges": 44, "oxygens_on_one_Si": 8, "O_O_bonds": 0}, "structure_from_the_learned_potentials": {"cell_angstrom": [10.5, 10.5, 30.0], "elements": "O O O O O O O O O Si O O Si Si O Si Si Si O O O O O O O Si O O O O O Si O O O O O O O O O O Si Si Si O Si O O O Si O O O Si Si O O Si Si Si O Si O Si Si O O Si O Si Si O Hf O O O O O O O Hf Hf O O O Hf Hf O Hf O O O Hf Hf O Hf O O O Hf O O O O O O Hf O O O O Hf O O Hf O Hf Hf O O O O Hf O Hf O O O O O Hf O Hf Hf O Hf Hf O Hf O Hf O O O Cs O Cs Cs O O Gd Gd O Gd O O Gd O Cs", "tags": "1001000100101011101011011101100011011110001100100000001011101111101100002221211212211121211222111111121212112122211111221221121112222212212221221111111111111111", "positions_angstrom": [[2.466, 2.815, 10.048], [7.977, 2.748, 6.906], [0.426, 9.484, 7.488], [1.308, 2.046, 16.869], [2.584, 2.646, 5.778], [4.185, 0.449, 6.24], [9.515, 9.741, 5.302], [1.511, 8.371, 10.772], [2.039, 4.202, 7.805], [7.746, 1.691, 8.102], [0.16, 9.968, 12.295], [6.371, 1.012, 7.645], [2.626, 1.357, 9.536], [0.568, 9.525, 5.862], [6.037, 4.427, 12.796], [5.269, 4.975, 9.685], [1.591, 6.831, 11.124], [9.56, 9.828, 8.276], [6.432, 10.266, 10.315], [1.297, 8.131, 5.364], [8.619, 6.153, 10.162], [4.086, 0.602, 9.725], [8.597, 4.931, 5.664], [8.716, 8.309, 11.94], [7.56, 2.109, 9.672], [3.829, 6.708, 18.168], [0.085, 3.268, 6.276], [8.067, 6.095, 12.742], [5.581, 6.254, 10.633], [8.351, 9.051, 7.521], [9.152, 0.88, 8.106], [5.559, 10.349, 6.898], [3.975, 2.819, 13.085], [1.562, 5.803, 9.883], [2.138, 6.81, 7.54], [1.638, 0.381, 10.432], [9.577, 9.45, 9.831], [6.23, 1.936, 11.969], [2.266, 3.466, 19.451], [9.245, 4.48, 8.248], [2.243, 1.184, 7.931], [7.773, 6.522, 7.616], [9.046, 6.738, 11.597], [4.586, 7.217, 11.49], [9.147, 3.828, 6.74], [1.614, 5.299, 5.482], [5.138, 3.198, 12.128], [8.038, 7.598, 5.279], [1.598, 0.23, 5.529], [6.657, 4.666, 8.875], [1.607, 3.85, 6.286], [4.051, 5.562, 8.798], [10.165, 6.702, 6.644], [6.602, 9.758, 5.758], [7.09, 1.125, 10.893], [1.216, 6.734, 6.205], [3.96, 5.673, 16.965], [5.468, 7.16, 12.879], [5.004, 9.798, 9.682], [2.69, 1.112, 6.361], [6.466, 5.877, 13.241], [3.078, 6.612, 11.83], [9.35, 9.738, 11.401], [4.493, 8.592, 10.657], [1.696, 9.79, 11.637], [8.066, 5.465, 8.796], [4.929, 3.708, 10.589], [8.416, 0.537, 11.653], [8.619, 6.443, 6.243], [5.19, 9.317, 8.129], [2.451, 5.576, 8.553], [8.099, 9.102, 5.909], [5.596, 3.914, 22.904], [4.126, 7.414, 24.291], [2.83, 2.167, 24.666], [6.565, 5.915, 21.008], [5.273, 9.164, 24.717], [9.307, 5.522, 20.665], [10.026, 9.19, 17.541], [8.126, 3.915, 22.714], [0.21, 4.544, 18.238], [6.712, 5.664, 23.195], [1.462, 2.167, 23.191], [0.486, 2.251, 21.212], [1.635, 5.536, 21.115], [7.987, 7.11, 16.778], [1.463, 9.166, 23.189], [9.474, 5.579, 17.047], [0.024, 2.164, 24.718], [3.615, 10.391, 20.644], [4.102, 8.408, 20.759], [2.831, 9.168, 24.664], [2.83, 5.67, 24.665], [4.126, 0.414, 24.294], [7.593, 4.26, 20.169], [5.31, 10.181, 19.528], [0.372, 4.142, 20.203], [7.796, 7.905, 19.156], [5.324, 7.45, 18.128], [2.552, 7.684, 18.402], [5.936, 1.507, 19.079], [2.876, 7.416, 22.707], [1.772, 9.269, 21.054], [5.271, 5.663, 24.716], [4.158, 1.818, 20.419], [8.08, 5.667, 24.67], [7.237, 2.063, 20.913], [2.691, 1.952, 18.224], [0.346, 3.916, 22.905], [7.577, 0.705, 18.077], [0.347, 7.416, 22.904], [0.024, 9.166, 24.717], [9.377, 7.415, 24.297], [5.802, 3.653, 19.405], [4.556, 1.868, 17.611], [5.877, 7.733, 20.156], [10.22, 6.574, 15.473], [8.082, 9.245, 17.492], [4.125, 3.913, 24.295], [8.126, 0.415, 22.712], [10.27, 0.892, 19.07], [8.082, 2.167, 24.671], [8.127, 7.414, 22.712], [0.562, 9.579, 19.211], [7.787, 5.019, 18.331], [6.713, 2.166, 23.196], [3.909, 6.047, 19.708], [6.994, 8.918, 21.218], [0.31, 7.577, 19.82], [2.876, 0.416, 22.708], [5.598, 0.416, 22.904], [9.379, 0.414, 24.295], [0.347, 0.415, 22.9], [1.461, 5.667, 23.191], [2.315, 7.325, 20.481], [5.273, 2.164, 24.721], [6.714, 9.165, 23.194], [9.264, 1.208, 20.822], [5.6, 7.414, 22.903], [9.376, 3.915, 24.298], [8.082, 9.168, 24.669], [8.954, 7.622, 20.733], [2.873, 3.916, 22.71], [0.023, 5.666, 24.719], [9.152, 3.019, 19.644], [5.025, 0.343, 14.289], [2.416, 0.105, 18.991], [2.223, 4.287, 14.807], [1.782, 8.767, 15.414], [2.745, 9.724, 12.794], [0.144, 6.434, 11.902], [8.481, 7.57, 14.732], [6.258, 5.712, 16.948], [6.675, 6.064, 14.818], [4.0, 4.016, 20.652], [9.565, 9.64, 20.661], [7.889, 9.45, 15.566], [9.742, 2.394, 17.498], [9.001, 3.943, 16.163], [10.484, 3.13, 10.973]]}, "structure_after_r2SCAN": {"cell_angstrom": [10.5, 10.5, 30.0], "elements": "O O O O O O O O O Si O O Si Si O Si Si Si O O O O O O O Si O O O O O Si O O O O O O O O O O Si Si Si O Si O O O Si O O O Si Si O O Si Si Si O Si O Si Si O O Si O Si Si O Hf O O O O O O O Hf Hf O O O Hf Hf O Hf O O O Hf Hf O Hf O O O Hf O O O O O O Hf O O O O Hf O O Hf O Hf Hf O O O O Hf O Hf O O O O O Hf O Hf Hf O Hf Hf O Hf O Hf O O O Cs O Cs Cs O O Gd Gd O Gd O O Gd O Cs", "tags": "1001000100101011101011011101100011011110001100100000001011101111101100002221211212211121211222111111121212112122211111221221121112222212212221221111111111111111", "positions_angstrom": [[2.511, 2.857, 10.033], [7.977, 2.748, 6.906], [0.426, 9.484, 7.488], [1.741, 2.388, 17.004], [2.584, 2.646, 5.778], [4.185, 0.449, 6.24], [9.515, 9.741, 5.302], [1.552, 8.412, 10.77], [2.039, 4.202, 7.805], [7.746, 1.691, 8.102], [0.179, 9.979, 12.288], [6.371, 1.012, 7.645], [2.625, 1.396, 9.528], [0.568, 9.525, 5.862], [6.058, 4.505, 12.919], [5.277, 5.001, 9.697], [1.622, 6.87, 11.124], [9.56, 9.828, 8.276], [6.41, 10.323, 10.336], [1.297, 8.131, 5.364], [8.631, 6.164, 10.158], [4.063, 0.606, 9.725], [8.597, 4.931, 5.664], [8.726, 8.331, 11.934], [7.568, 2.132, 9.663], [4.231, 7.02, 18.236], [0.085, 3.268, 6.276], [8.119, 6.112, 12.747], [5.597, 6.291, 10.626], [8.351, 9.051, 7.521], [9.152, 0.88, 8.106], [5.559, 10.349, 6.898], [4.056, 2.834, 13.156], [1.583, 5.837, 9.89], [2.138, 6.81, 7.54], [1.602, 0.435, 10.407], [9.588, 9.441, 9.828], [6.314, 2.02, 11.995], [2.665, 3.812, 19.526], [9.245, 4.48, 8.248], [2.243, 1.184, 7.931], [7.773, 6.522, 7.616], [9.066, 6.758, 11.589], [4.623, 7.247, 11.506], [9.147, 3.828, 6.74], [1.614, 5.299, 5.482], [5.205, 3.264, 12.199], [8.038, 7.598, 5.279], [1.598, 0.23, 5.529], [6.657, 4.666, 8.875], [1.607, 3.85, 6.286], [4.051, 5.562, 8.798], [10.165, 6.702, 6.644], [6.602, 9.758, 5.758], [7.11, 1.167, 10.899], [1.216, 6.734, 6.205], [4.333, 5.921, 17.086], [5.515, 7.199, 12.893], [4.998, 9.82, 9.683], [2.69, 1.112, 6.361], [6.542, 5.958, 13.322], [3.107, 6.649, 11.843], [9.366, 9.752, 11.393], [4.511, 8.611, 10.658], [1.71, 9.846, 11.608], [8.066, 5.465, 8.796], [4.967, 3.775, 10.669], [8.434, 0.551, 11.64], [8.619, 6.443, 6.243], [5.19, 9.317, 8.129], [2.451, 5.576, 8.553], [8.099, 9.102, 5.909], [6.024, 4.234, 22.976], [4.555, 7.734, 24.363], [3.259, 2.487, 24.738], [6.968, 6.228, 21.092], [5.701, 9.484, 24.788], [9.739, 5.845, 20.786], [10.376, 9.486, 17.659], [8.554, 4.235, 22.786], [0.569, 4.862, 18.315], [7.141, 5.984, 23.266], [1.89, 2.487, 23.263], [0.919, 2.567, 21.293], [2.055, 5.868, 21.199], [8.265, 7.348, 16.825], [1.891, 9.486, 23.261], [9.835, 5.952, 17.164], [0.452, 2.484, 24.79], [4.011, 10.694, 20.702], [4.506, 8.729, 20.833], [3.26, 9.488, 24.736], [3.258, 5.99, 24.737], [4.554, 0.734, 24.366], [8.028, 4.584, 20.283], [5.714, 10.471, 19.619], [0.796, 4.469, 20.284], [8.217, 8.229, 19.228], [5.739, 7.731, 18.197], [2.961, 8.006, 18.474], [6.355, 1.785, 19.141], [3.304, 7.736, 22.778], [2.186, 9.584, 21.131], [5.699, 5.983, 24.788], [4.529, 2.118, 20.403], [8.509, 5.987, 24.742], [7.626, 2.366, 21.003], [3.137, 2.277, 18.338], [0.774, 4.236, 22.976], [7.942, 0.94, 18.158], [0.775, 7.736, 22.975], [0.453, 9.486, 24.788], [9.805, 7.735, 24.368], [6.274, 3.96, 19.415], [4.982, 2.162, 17.688], [6.276, 8.064, 20.213], [10.52, 6.893, 15.537], [8.445, 9.489, 17.52], [4.553, 4.233, 24.366], [8.555, 0.735, 22.784], [10.618, 1.191, 19.167], [8.511, 2.487, 24.743], [8.556, 7.734, 22.784], [0.942, 9.903, 19.306], [8.262, 5.406, 18.524], [7.142, 2.486, 23.268], [4.319, 6.392, 19.793], [7.407, 9.208, 21.302], [0.719, 7.903, 19.89], [3.304, 0.736, 22.78], [6.026, 0.736, 22.976], [9.807, 0.734, 24.367], [0.776, 0.735, 22.972], [1.89, 5.987, 23.262], [2.719, 7.645, 20.545], [5.701, 2.484, 24.793], [7.142, 9.485, 23.266], [9.688, 1.522, 20.926], [6.028, 7.734, 22.975], [9.804, 4.235, 24.37], [8.51, 9.488, 24.741], [9.364, 7.942, 20.81], [3.302, 4.236, 22.782], [0.452, 5.986, 24.791], [9.581, 3.34, 19.785], [5.122, 0.374, 14.238], [2.789, 0.432, 19.076], [2.565, 4.614, 14.848], [1.879, 9.2, 15.416], [2.791, 9.841, 12.736], [0.17, 6.489, 11.899], [8.699, 7.734, 14.726], [6.632, 5.797, 17.077], [6.827, 6.223, 14.881], [4.449, 4.346, 20.728], [9.999, 9.949, 20.794], [8.275, 9.671, 15.595], [10.146, 2.752, 17.582], [9.247, 4.35, 16.3], [10.574, 3.16, 11.098]]}, "run_times": ["melt and quench of 2 cells with the learned potential PET-MAD, 64 runs (160 atoms): 2,176 to 5,678 s each on 4 vCPUs (AMD EPYC, Intel Xeon).", "r²SCAN relaxation in VASP, 126 runs (160 atoms): 1,190 to 7,216 s each on 16 vCPUs (AMD EPYC, Intel Xeon).", "HSE06 single point in VASP, 4 runs (160 atoms): 1,273 to 1,780 s each on 16 vCPUs (AMD EPYC, Intel Xeon)."]}